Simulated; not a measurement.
{"formula": "CoRu3", "space_group": "P-6m2", "property": "dilute substitutional solute", "of": {"solute": "Si"}, "method": {"name": "r²SCAN supercell, relaxed in a fixed cell and corrected for its strain", "program": "our DFT code", "known_error": "In pure non-magnetic metals, plain r²SCAN missed 22 measured heats of solution by 0.13 eV on average and up to 0.5, 32 changes of volume by 0.6 Å³ and up to 3.8, with transition metals' the worst, and 18 bindings with a vacancy by 0.07 eV and up to 0.2, and all three heats at saturation were 0.3 to 0.7 eV too high; no compound was checked; no magnet was checked in this functional."}, "notes": ["One atom of Si took the place of one of Co or Ru in a ferromagnetic supercell of 48 atoms that repeats every 9.3 Å, and the atoms were relaxed in the fixed cell. Each of three unlike sites was calculated.", "No site between the atoms was calculated. Each relaxation kept its starting symmetry, so a lower form with less would have been missed. Zero-point motion and the entropy of vibrations are left out.", "An element's sites are numbered in the order in which the structure lists them.", "The remaining notes are on the crystal's structure and ground state.", "r²SCAN puts the magnetic metals Cr, Fe and Co too low in energy beside many of their compounds, so one that has been made can seem unstable, most of all where that element is among its competing phases.", "r²SCAN can give a metal moments that are too large, or that the real one lacks, and can choose the wrong order."], "values": {"replaces": "Co", "heat_of_solution_from_its_element_eV": -1.12, "chemical_potential_of_the_replaced_atom_for_that_heat_from_its_element_eV": 0.0, "heat_of_solution_at_saturation_eV": 0.2, "change_of_volume_Å3_per_solute_atom": 1.4}, "structure": {"cell": {"a": 2.677, "c": 8.337}, "sites": [["Co", "1a", 0, 0, 0], ["Ru", "1b", 0, 0, 0.5], ["Ru", "2h", "1/3", "2/3", 0.2462]], "relaxed_in": "r²SCAN", "starting_structure": "an ordered model of a disordered alloy, made by putting other elements into a structure from the Materials Project or the Crystallography Open Database and relaxing it with the learned potential PET-OMat"}, "ground_state": {"method": "r²SCAN", "program": "our DFT code", "energy_above_hull_meV_per_atom": 108, "magnetic_order": "ferromagnetic"}, "repeats": [{"of": "a solute", "report": ["Si as a solute, by VASP in r²SCAN, with the atoms where our DFT code left them, and our DFT code's values in brackets: its heat of solution is −1.13 eV (−1.12), its heat at saturation is 0.19 eV (0.20) and it changes the volume by 1.2 Å³ (1.4).", "Only the sites that gave those values were repeated. The repeat keeps the first calculation's atoms and supercell, so it doesn't show whether a lower form was missed, or test the supercell's size. It takes the first calculation's corrections for finer k-points and for the cell's swelling, its bulk modulus, and its chemical potentials as counted from the elements."], "run_times": {"this_calculation": ["Our DFT code, r²SCAN single point (4 atoms, 324 k-points, spin-polarised): 11 s on 4 vCPUs (AMD EPYC)."]}}], "notes_on_the_results": {"notes": ["Its heat of solution on Co is −1.12 eV, counted from Si (space group Fd-3m), so dissolving it gives off heat. That is for the growth of the host that favours the solute most, with a chemical potential, counted from the element at 0 K, of 0.00 eV for Co, in equilibrium with elemental Ru. It would be −0.74 eV on Ru2 and −0.50 eV on Ru1, in the growth that favours each. At saturation the heat on Co is 0.20 eV, with chemical potentials, counted from the elements at 0 K, of −1.32 eV for Si and 0.00 eV for Co, in equilibrium with elemental Ru and solid RuSi from the Materials Project. The higher that is, the less dissolves. The host lies 108 meV per atom above its competing phases, which set the chemical potentials. Its own atoms' are on average that much higher, and one element's may be several times that, which would shift the heats.", "Relaxing moves the nearest atoms: 6 Ru by 0.02 Å inwards on average; 6 Co by 0.08 Å outwards on average. By the cell's stress and the host's bulk modulus, each atom of Si would swell the crystal by 1.4 Å³, or 11% of a mean atom's volume. The Si has next to no moment. It changes the crystal's net moment by −1.40 μB."]}, "run_times": {"this_property": ["Our DFT code, r²SCAN single point, 6 runs (spin-polarised): from 51 s (4 atoms, 2,940 k-points) to 5.1 min (48 atoms, 245 k-points) on 16 vCPUs (AMD EPYC), summing to 16 min.", "Our DFT code, r²SCAN relaxation in a fixed cell, 6 runs (48 atoms, 3×3×3 k-mesh, spin-polarised): from 63 s (4 steps) to 96 s (5 steps) on 16 vCPUs (AMD EPYC), summing to 8.2 min.", "Its runs, timed or not, include those on the perfect crystal, but not any shared ones behind its elements' energies and its competing phases."]}}